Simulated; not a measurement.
{"step": "cyclo[CH(CH2CH3)CH2CH2CH2CH2]* → cyclo[C(CH2CH3)CH2CH2CH2CH2]* + H*", "face": "Rh(211)", "about": "Part of a network of reactions for the thermal atomic layer deposition of Rh on itself. The slab was cut from the crystal at rev-vdW-DF2's lattice (a = 3.811 Å), and is 8.4 Å thick, with its lowest 50% of atoms held. It has (111) terraces three atoms wide, between (100) steps. In rev-vdW-DF2's tests of this slab with Cl, CO and an adatom, a finer k-mesh than the energies' moved an energy of adsorption by up to 0.02 eV (1.3%), a wider cell (where the site was the same) by 0.006 eV (0.4%), and more held layers by 0.03 eV (1.7%), where the percentages are of those energies' mean size. The clean slab has no moment in rev-vdW-DF2, but r²SCAN+rVV10 has a magnetic state that is 2 meV an atom lower, which isn't used.", "method": "Plane-wave PAW DFT in our DFT code. rev-vdW-DF2 made the structures and vibrations, from starts that learned potentials proposed, and r²SCAN+rVV10, optB88-vdW and RPBE are single points on those structures. optB88-vdW is close kin to rev-vdW-DF2, so their agreement shows little, and RPBE has no dispersion, so it binds large fragments too weakly. A star marks what is adsorbed. Each fragment is alone in its cell on a clean face, where a film that grows is crowded and rough. Energies are electronic, with no zero-point energy unless they say so. The slab is Rh72, with its lowest 36 atoms held, in a cell of 1.07 nm² by 25 Å, with a dipole correction. Its k-mesh is 2×2 shifted for structures and 3×3 for energies, which are extrapolated from a Gaussian smearing of 0.2 eV. Each energy had a search for lower electronic states. rev-vdW-DF2's also tested for a magnet, and the other methods have spin only where it found one. Wavenumbers are with the slab held still, so by the reduced mass the stretch of a bond to one of its atoms is too low, by up to about half where that atom is much the lighter. Reactants and products are each at their lowest found, and apart, from runs that aren't among those timed here. Free molecules and solids were relaxed in rev-vdW-DF2 too, in cells and meshes of their own, and each method has one cutoff for them and the slab. Atoms count as bonded within 1.22 times the sum of their covalent radii plus 0.1 Å, and hollows of different stacking aren't told apart.", "search": "The learned potential PET-MAD began 18 scans and 40 guesses with the bonds half made, and refined the lowest, which it also tried at 24 other places. Another learned potential climbed from 32 copies of the lowest tops. DFT tried 3 of the lowest paths, and a lower one may exist. Moves between sites and conformers are taken to be faster than the step. One calculator jumped between all these structures, which is the likely cause of any warning on its trajectory's energy.", "known_errors": ["Against 15 barriers of small molecules on Ru, Rh, Ir and NiAl, derived from measurements (three are those of functionals that match molecular beams, one of them RPBE), the mean absolute error was 0.41 eV (46% of the mean size) in rev-vdW-DF2, 0.50 (55%) in r²SCAN+rVV10, 0.35 (39%) in optB88-vdW and 0.16 (18%) in RPBE. On average rev-vdW-DF2 put the 7 from the gas 0.56 eV (77%) too low, the 5 splittings on the surface 0.29 eV (31%) too low and the 3 recombinations 0.28 eV (22%) too high. In rev-vdW-DF2, 29 differences between them of over 0.2 eV (0.87 on average) were 58% off, and 86% had the right sign. So rev-vdW-DF2 missed our pass mark (0.2 eV and 25%, with differences under 50% off and 85% right in sign). RPBE met it. Trends between faces are barely tested. No measured case had a halogen, a precursor or a large ligand, or was on Mo or a silicide.", "A random 162 steps were searched again on PET-MAD alone, about three times as hard and from another seed. In rev-vdW-DF2 its top was over 0.1 eV lower (about 14% of a typical barrier) in 24, and that much higher in 11. Only 10 of the lower ones were converged saddles that lead to the products, and those were at most 0.5 eV lower.", "As a test of the program alone, VASP made r²SCAN+rVV10 single points on the same structures for 1099 steps of smaller fragments without spin. Its barriers differed from our DFT code's by a mean 0.004 eV (0.6% of their mean size), and by at most 0.03."], "outcome": "The top is a saddle that was converged on DFT's forces, with a negative curvature along its mode. DFT relaxations from its two sides gave the structures before and after it. Those could stop at 0.05 eV/Å, so either may be a shelf and no true minimum.", "top_above_the_reactants_eV": {"rev-vdW-DF2": 0.48, "r²SCAN+rVV10": 0.41, "optB88-vdW": 0.66, "RPBE": 0.71, "range": "0.30 eV, 53% of their mean size (0.25 eV without RPBE)"}, "top_above_the_free_molecule_eV": {"rev-vdW-DF2": -0.49, "r²SCAN+rVV10": -0.81, "optB88-vdW": -0.45, "RPBE": 1.2, "range": "2.01 eV, 273% of their mean size (0.36 eV without RPBE)", "signs": "differ, but only by RPBE's"}, "reaction_energy_eV": {"rev-vdW-DF2": -0.24, "r²SCAN+rVV10": -0.39, "optB88-vdW": -0.08, "RPBE": -0.03, "range": "0.36 eV, 195% of their mean size (0.31 eV without RPBE)", "signs": "too near zero to tell"}, "rates": {"about": "By transition-state theory, at kT/h over the highest in free energy of the top and the two sides, with no tunnelling, diffusion or count of equivalent paths. Where two fragments meet, a constant is per site, and is to be multiplied by both coverages. The adsorbate's atoms vibrate harmonically on a rigid slab, with imaginary modes and those under 50 cm⁻¹ raised to that, which understates the entropy of what is loosely bound.", "°C": [200, 300, 400], "forward": {"rev-vdW-DF2_zero_point_change_to_the_top_eV": -0.15, "rev-vdW-DF2_prefactor_over_the_top_at_300_°C_per_s": "1.0e+12", "log10_rate_constant_per_s": {"rev-vdW-DF2": [8.4, 9.1, 9.5], "r²SCAN+rVV10": [9.2, 9.7, 10.1], "optB88-vdW": [6.5, 7.5, 8.2], "RPBE": [6.0, 7.1, 7.8], "range": [3.2, 2.6, 2.3], "range_without_RPBE": [2.7, 2.2, 1.9]}}, "backward": {"rev-vdW-DF2_zero_point_change_to_the_top_eV": 0.02, "rev-vdW-DF2_prefactor_over_the_top_at_300_°C_per_s": "3.9e+12", "log10_rate_constant_per_s": {"rev-vdW-DF2": [4.6, 6.0, 7.0], "r²SCAN+rVV10": [3.8, 5.4, 6.5], "optB88-vdW": [4.5, 5.9, 7.0], "RPBE": [4.5, 5.9, 6.9], "range": [0.8, 0.6, 0.5], "range_without_RPBE": [0.8, 0.6, 0.5]}}, "from_the_gas": {"about": "Of an ideal gas that is trapped at every collision, and then either leaves or takes this step, on 15 sites a nm².", "collisions_per_site_and_s_at_10_Pa": [8100.0, 7400.0, 6800.0], "log10_chance_per_collision": {"rev-vdW-DF2": [0.0, -0.1, -0.2], "r²SCAN+rVV10": [0.0, 0.0, 0.0], "optB88-vdW": [0.0, -0.1, -0.4], "RPBE": [-15.9, -13.9, -12.5], "range": [15.9, 13.9, 12.5], "range_without_RPBE": [0.0, 0.1, 0.4]}}}, "in_rev-vdW-DF2": {"apart": {"cyclo[CH(CH2CH3)CH2CH2CH2CH2]*": "no bond to the slab", "cyclo[C(CH2CH3)CH2CH2CH2CH2]*": "C to 1 Rh (×2); H to 1 Rh", "H*": "H to 2 Rh"}, "along_the_path": {"before": {"eV_against_the_top_on_the_structures_mesh": -0.36, "parting_C8–H9_Å": 1.13, "bonded": "no bond to the slab"}, "top": {"eV_against_the_top_on_the_structures_mesh": 0.0, "parting_C8–H9_Å": 1.49, "bonded": "C to 1 Rh (×2); H to 1 Rh (×2)"}, "after": {"eV_against_the_top_on_the_structures_mesh": -0.44, "parting_C8–H9_Å": 2.41, "bonded": "C to 1 Rh (×2); H to 2 Rh; H to 1 Rh"}}, "at_the_top": {"bonds_to_the_slab_Å": {"C8–Rh(s)": [2.23], "H9–Rh(s)": [1.72], "C10–Rh(s)": [2.35], "H12–Rh(s)": [1.85]}, "own_bonds_Å": {"C1–C5": 1.52, "C5–C8": 1.53, "C8–C10": 1.54, "C10–H12": 1.18, "C10–C13": 1.54, "C13–C16": 1.53, "C8–C19": 1.54, "C16–C19": 1.53}, "bader_charge_e": 0.1, "bader_charges_e": {"C1": 0.01, "C5": 0.05, "C8": -0.08, "C10": -0.04, "C13": 0.05, "C16": 0.03, "C19": 0.04}, "work_function_eV": {"clean": 5.15, "with_it": 3.95}, "d_band_centre_of_the_bonded_atoms_when_clean_eV": -1.6, "largest_move_of_a_slab_atom_Å": 0.17, "wavenumbers_cm-1": "857i 51 60 68 108 127 142 194 222 244 264 316 405 444 543 601 692 715 746 799 825 852 900 925 941 1001 1009 1025 1040 1072 1111 1121 1158 1191 1211 1218 1237 1256 1277 1298 1301 1331 1372 1388 1392 1413 1424 1434 1510 1577 2106 2634 2714 2791 2898 2910 2931 2960 2971 2985 2995 2998 3017", "structure_Å": "C1 0.00 0.00 2.39; H2 -0.60 0.89 2.60; H3 0.41 0.12 1.36; H4 0.86 -0.01 3.08; C5 -0.84 -1.26 2.49; H6 -1.78 -1.13 1.89; H7 -1.18 -1.40 3.53; C8 -0.15 -2.56 2.07; H9 0.18 -2.20 0.66; C10 -0.93 -3.82 2.49; H11 -1.88 -3.56 2.97; H12 -1.30 -4.54 1.63; C13 0.03 -4.66 3.35; H14 -0.16 -5.74 3.27; H15 -0.12 -4.37 4.41; C16 1.42 -4.24 2.89; H17 2.22 -4.48 3.62; H18 1.71 -4.79 1.96; C19 1.28 -2.75 2.60; H20 2.05 -2.35 1.92; H21 1.36 -2.19 3.55; Rh(s) -0.76 -3.55 0.16"}}, "notes": ["In RPBE the reactant lies above the free molecule at this structure, so that method's rates here mean little.", "No barrier was sought between the gas and its adsorbed state."], "run_times": ["a search for a fragment's poses with the learned potential PET-MAD (93 atoms): 863 s on 16 vCPUs (AMD EPYC).", "a search for a step's saddles with the learned potential PET-MAD (93 atoms): 1,677 s on 16 vCPUs (Intel Xeon).", "rev-vdW-DF2 search for a saddle and its ends in our DFT code, with the learned potential PET-MAD choosing the steps (93 atoms): 900 s on 16 vCPUs (AMD EPYC).", "rev-vdW-DF2 relaxation of a slab in our DFT code (72 atoms): 34 s on 16 vCPUs (AMD EPYC).", "rev-vdW-DF2 single point on a slab in our DFT code, with a search for lower electronic states, 3 runs (72 to 93 atoms): 25 to 1,142 s each on 16 vCPUs (AMD EPYC, Intel Xeon).", "r²SCAN+rVV10 single point on a slab in our DFT code, with a search for lower electronic states, 2 runs (72 to 93 atoms): 122 to 187 s each on 16 vCPUs (AMD EPYC).", "optB88-vdW single point on a slab in our DFT code, with a search for lower electronic states, 2 runs (72 to 93 atoms): 38 to 108 s each on 16 vCPUs (AMD EPYC, Intel Xeon).", "RPBE single point on a slab in our DFT code, with a search for lower electronic states, 2 runs (72 to 93 atoms): 29 to 48 s each on 16 vCPUs (AMD EPYC).", "searches for saddles and their ends with a learned potential, and not DFT (93 atoms): 15 s on one shared H100.", "rev-vdW-DF2 force constants of an adsorbate by finite differences in our DFT code, 4 runs (93 atoms): 545 to 973 s each on 16 vCPUs (AMD EPYC, Intel Xeon)."]}